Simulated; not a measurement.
{"formula": "Y5Al2Bi2", "space_group": "Cmce", "property": "magnetic ground state among collinear orders", "method": {"name": "r²SCAN+rVV10", "program": "dft", "known_error": "On metals with no moment on V to Ni or in an f shell in our tests, it told rightly whether a magnet has a net moment or is an antiferromagnet in 4 of 7, gave moments to 7 of 18 that have no magnetic order, and made weak magnets' moments several times too large. Its competing phases and elements may have used any of our builds. Put on one zero, their energies agreed within 0.13 meV per atom in nine of ten, but about one magnetic run in fifty ended in another state."}, "notes": ["The moments are spins alone, and a site's is that within a sphere whose radius is about 0.4 of its atom's shortest bond.", "A label such as Y1 counts that element's sites, in the structure's order.", "The values with spin–orbit coupling rest on a further run, with no atom moved and the spins started along c. All the others leave it out.", "The polarisation is averaged over about 0.1 eV."], "caution": "Some of these results are doubtful; see the notes after them.", "values": {"magnetic_order": "ferromagnetic", "kind_of_order_is_decided_in_this_method": true, "net_moment_μB_per_formula_unit": 0.91, "magnetisation_T": 0.042, "site_moments_μB": {"Y1": 0.11, "Y2": 0.08}, "spin_polarisation_at_fermi_level_percent": 37, "with_spin_orbit": {"net_spin_moment_μB_per_formula_unit": 0.88}, "without_it_on_the_same_k_points": {"net_spin_moment_μB_per_formula_unit": 0.88}, "list_of_orders": [{"order": "parallel spins", "energy_meV_per_magnetic_atom": 0}, {"order": "no moments", "energy_meV_per_magnetic_atom": 6.2}]}, "structure": {"cell": {"a": 15.613, "b": 8.044, "c": 8.043}, "sites": [["Y", "4a", 0, 0, 0], ["Y", "16g", 0.1299, 0.1703, 0.3308], ["Al", "8f", 0, 0.1214, 0.6207], ["Bi", "8d", 0.2062, 0, 0]], "relaxed_in": "r²SCAN+rVV10", "starting_structure": "a calculated one from the Alexandria database"}, "ground_state": {"method": "r²SCAN+rVV10", "program": "dft", "energy_above_hull_meV_per_atom": 0}, "notes_on_the_results": {"notes": ["By their coarse meshes of k-points, the list's energies can be several meV off.", "DFT often gives a metal weak moments that the real one lacks, so this one's may not be real.", "This is the lowest state found from eight collinear starts. The list's distances and energies, per Y, are from rougher runs with fewer k-points, on the structure relaxed from parallel spins. With the full k-points, and relaxed only where that promised a gain, the best other state lies 4.6 meV per Y higher.", "It isn't a half-metal: the minority spin has a gap of 0.27 eV, but the Fermi level lies 0.12 eV above it."]}}